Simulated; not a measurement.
{"formula": "MnNiPdAl", "space_group": "F-43m", "property": "magnetic moments under pressure", "method": {"name": "r²SCAN, from cells of slightly less and more volume with the shape and atoms relaxed, at 0 K", "program": "dft", "known_error": "In our tests of r²SCAN on three strongly magnetic metals, the net moment's fall with pressure was within 12% of the measured one in two of them, but three times too small in YFe₂, and in 29 crystals whose d ln m/d ln V was 1 or more, another meta-GGA found no magnetic order in half, and typically differed by a factor of two in the rest."}, "notes": ["The remaining notes are on the crystal's structure and ground state.", "r²SCAN can give a metal moments that are too large, or that the real one lacks, and can choose the wrong order."], "caution": "Some of these results are doubtful; see the notes after them.", "structure": {"cell": {"a": 5.977}, "sites": [["Mn", "4a", 0, 0, 0], ["Ni", "4c", 0.25, 0.25, 0.25], ["Pd", "4d", 0.75, 0.75, 0.75], ["Al", "4b", 0.5, 0.5, 0.5]], "relaxed_in": "r²SCAN", "starting_structure": "a calculated one from the Open Quantum Materials Database"}, "values": {"log_moment_slope_with_log_volume": 0.45, "hydrostatic_bulk_modulus_GPa": 158}, "ground_state": {"method": "r²SCAN", "program": "dft", "energy_above_hull_meV_per_atom": 62, "magnetic_order": "ferromagnetic"}, "notes_on_the_results": {"notes": ["With 2% less and more volume (steps of 0.02 in ln V), and the shape and atoms relaxed, in the same magnetic order, the pressure changes by +3.30 and −3.01 GPa, which is a bulk modulus of 158 GPa.", "The integral of the spin density's size, which is 1.25 μB per atom, changes by −0.92% when squeezed and by +0.88% when stretched, so d ln m/d ln V is 0.45. The net moment changes by −0.041 and +0.040 μB per formula unit.", "In this method a strain lowers the structure's energy, so it is mechanically unstable, and these results are for it with its symmetry kept."]}, "run_times": {"this_property": ["r²SCAN relaxation in a fixed cell, 3 runs (4 atoms, 16×16×16 k-mesh, spin-polarised, 1 step): 5 to 20 s each on 16 vCPUs, summing to 36 s."]}}